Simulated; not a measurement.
{"case": "Zn in place of Ga at the interface of ZrB₂(0001) on GaN(0001)", "method": "The results below are calculated by density functional theory, and not measured. Each follows the name of its functional. The learned potential PET-MAD relaxed 52 starting structures. From its lowest and displacements of the best, r²SCAN in our DFT code (PAW, 500 eV, Gaussian smearing of 0.1 eV) relaxed 12 to 0.02 eV/Å on a shifted 4×4 k-mesh, and gave the listed sites' values on 8×8. The slab has a dipole correction. Its two ends are held, at the distance that PET-MAD's relaxation or else the clean cell gave, unless r²SCAN's stress across it was over 0.3 GPa and so reset that. HSE06, also in our DFT code, ran on the whole cell at r²SCAN's structures. Its value is its difference from r²SCAN on 5×5, added to r²SCAN's. Taking that on 4×4 instead moves the energies and shifts that are given by up to 0.02 eV. For 3 of HSE06's sites our DFT code warned that a state with a gap or unpaired electrons might lie lower, which wasn't pursued. Band edges are the bulk crystal's in the same functional, placed in the cell by the potential at its atoms. For the lower density, only each region's lowest site, and any undistorted rival of a distorted one, were relaxed again by r²SCAN in a wider cell, with spin where they had it and values on 3×3. The meshes leave a change of under about 0.03 eV between the densities unresolved. A site has spin only where a moment is given. Nothing has spin–orbit coupling.", "check_against_measurements": "Too few measurements were found to check this method on compounds: r²SCAN missed 5 measured shifts of the barrier, all but one by hydrogen at an unknown density, by 0.06 eV (root mean square), against 0.14 eV for guessing no change. At contacts on Si and Ge the same method failed its checks of both segregation energies and shifts. No measurement tested a segregation or partition energy at a contact on a compound, which site is lowest, the barriers themselves, or any value in HSE06 or at the lower density.", "numerical_checks": "In 24 cases at contacts, r²SCAN single points in VASP came within 0.08 eV of our DFT code's for one segregation energy each and any shift, and a finer k-mesh moved those by up to 0.04 eV. A longer search found no lower site for that energy but for a form of Se in Si that only a dense sheet can take. A slab thinner by a fifth moved four dopants' energies at one contact by up to 0.07 eV from the semiconductor's interior and 0.13 eV from the metal's.", "limits": "This is one ordered interface at 0 K, with one dopant atom in each cell. It has no steps, dislocations, vacancies, clusters or second phases, which can dominate a real sample, and nothing tests whether so much of the dopant would dissolve.", "interface": "Calculated figures here are r²SCAN's, unless another method is named. ZrB₂ (AlB₂ type, space group P6/mmm, with a = 3.17 and c = 3.55 Å before straining) is laid with its (0001) face on GaN(0001), and its [1 0 −1 0] direction along the semiconductor's [1 0 −1 0]. The semiconductor has r²SCAN's own lattice, and the contact is strained to fit it, by +0.5% both along that direction and across it. That leaves it under a mean tension of 1.8 GPa, which a relaxed film lacks. That stress lowers a dopant's energy inside the contact by about 0.06 eV for each 5 Å³ that it adds, and does the opposite for one that shrinks the crystal. This orientation was picked because it fits a small cell, and needn't be the one in which a real film grows. The GaN ends in a plane of 4 Ga. The next plane has 4 Zr, and the one over it 8 B. The bonds from the semiconductor to the contact, up to 1.2 times the sum of the covalent radii, are 12 Ga–Zr of 2.96 Å. The slab has 24 Å of the semiconductor under 14 Å of the contact. The contact's far face is held on the strained crystal's sites, and is bare. Hydrogen closes 3 of the 4 bonds of the semiconductor's far face, and lone pairs fill the rest. A thick or doped crystal would screen the semiconductor's polarisation, but this slab doesn't, so an electron's energy falls by 0.036 eV for each Å of depth. The learned potential PET-MAD searched over where the contact begins and how the two lie, and r²SCAN relaxed 3 of its lowest structures. The lowest of those was taken, with chemical potentials in the middle of their range. Short anneals with that potential then found no lower arrangement of the same atoms. The search may have missed a lower structure, and kept only abrupt ones, so any mixing or further reaction of the two crystals is left out. The structure wasn't compared with a measured one.", "definitions": "The segregation energy is that of the cell with Zn on the lowest site found at the interface, less that with it on the lowest found in one side's interior, both in place of Ga. It is negative where the dopant prefers the interface, which reaches from about 4.0 Å under the boundary to 3.8 Å over it. The boundary is the height at which GaN, below, meets ZrB₂. The energies in sites count from that lowest site at the interface. Every cell is neutral and has one dopant, so in an interior too the dopants form a sheet. Its carriers can pass to the other side, 1 to 2 nm away, so that reference isn't a bulk crystal's at a set Fermi level. The shift is the doped cell's barrier for electrons less the clean cell's, from the electrostatic potential at the deep atoms of each side, so that it includes any band bending in the first 1 to 2 nm. The barrier for holes changes by as much the other way. A barrier lies between the Fermi level and a band edge of bulk GaN, and is negative where the Fermi level is in that band. It wasn't tried in place of N, Zr or B or as an interstitial, where it may lie lower.", "warnings": ["Inside GaN the dopant trades some charge with ZrB₂, which lowers that reference by an amount that depends on its depth and density.", "Some of these results are doubtful; see the notes after them."], "dopant_density_in_1e14_per_cm2": 2.85, "segregation_energy_eV": {"from the interior of GaN": {"r2SCAN": -1.0, "HSE06": -1.29}}, "electron_barrier_shift_eV": {"r2SCAN": 0.03, "HSE06": 0.09}, "lowest_site_at_the_interface": {"relaxed_in": "r2SCAN", "place": "the first atomic layer of GaN", "sort": "in place of Ga", "height_over_the_boundary_A": -1.2, "neighbours": "3 N at 1.98 Å and 3 Zr at 2.89 Å", "replaces_atom": 65}, "barriers_eV": {"r2SCAN": {"clean": {"for electrons": 1.13, "for holes": 1.22}, "doped": {"for electrons": 1.16, "for holes": 1.19}}, "HSE06": {"clean": {"for electrons": 1.53, "for holes": 1.67}, "doped": {"for electrons": 1.62, "for holes": 1.58}}}, "at_a_lower_density_in_r2SCAN": {"dopant_density_in_1e14_per_cm2": 0.71, "segregation_energy_eV": {"from the interior of GaN": -0.41}, "electron_barrier_shift_eV": 0.0, "neighbours_at_the_interface": "3 N at 2.01 Å and 3 Zr at 2.92 to 2.93 Å"}, "sites": [{"relaxed_in": "r2SCAN", "place": "the interior of GaN", "sort": "in place of Ga", "height_over_the_boundary_A": -14.2, "neighbours": "4 N at 2.00 to 2.01 Å", "replaces_atom": 36, "counts_as_the_interface": false, "energy_eV": {"r2SCAN": 1.0, "HSE06": 1.29}, "raises_the_upper_ends_levels_against_the_lowers_by_eV": {"r2SCAN": -1.71}}, {"relaxed_in": "r2SCAN", "place": "the fifth atomic layer of GaN", "sort": "in place of Ga", "height_over_the_boundary_A": -6.4, "neighbours": "4 N at 1.98 to 2.07 Å", "replaces_atom": 62, "counts_as_the_interface": false, "energy_eV": {"r2SCAN": 0.68}, "raises_the_upper_ends_levels_against_the_lowers_by_eV": {"r2SCAN": -1.29}}, {"relaxed_in": "r2SCAN", "place": "the third atomic layer of GaN", "sort": "in place of Ga", "height_over_the_boundary_A": -3.8, "neighbours": "4 N at 1.97 to 2.18 Å", "replaces_atom": 60, "counts_as_the_interface": true, "energy_eV": {"r2SCAN": 0.25, "HSE06": 0.22}, "electron_barrier_shift_eV": {"r2SCAN": 0.81, "HSE06": 0.96}}, {"relaxed_in": "r2SCAN", "place": "the first atomic layer of GaN", "sort": "in place of Ga", "height_over_the_boundary_A": -1.2, "neighbours": "3 N at 1.98 Å and 3 Zr at 2.89 Å", "replaces_atom": 65, "counts_as_the_interface": true, "energy_eV": {"r2SCAN": 0.0, "HSE06": 0.0}, "electron_barrier_shift_eV": {"r2SCAN": 0.03, "HSE06": 0.09}}], "change_in_an_electrons_potential_energy": {"about": "In r²SCAN, with the dopant on that lowest site: the median over the other atoms in slices of 4 Å, against the deep atoms of GaN.", "height_over_the_boundary_A": [-25, -22, -18, -14, -10, -6, -2, 2, 6, 10, 14], "eV": [0.0, 0.0, 0.0, 0.0, -0.01, 0.0, 0.08, -0.03, -0.04, -0.03, -0.04]}, "structures": {"about": "Cartesian positions in Å, both relaxed in r²SCAN. The doped one has the lowest site at the interface, and began from PET-MAD's relaxed structure. Atoms count from 1.", "cell": [[6.3657, 0.0, 0.0], [-3.1829, 5.5129, 0.0], [0.0, 0.0, 54.4399]], "boundary_z": 32.67, "held_atoms": [1, 2, 9, 10, 17, 18, 25, 26, 33, 34, 35, 112, 113, 114, 119, 120, 121, 126, 127, 128, 133, 134, 135], "clean": ["Ga 3.166 5.509 8.145", "N 1.573 4.589 7.519", "Ga 3.168 5.508 13.308", "N 3.167 5.509 10.063", "Ga 1.567 4.585 10.716", "N 1.578 4.590 12.660", "N 3.169 5.508 15.253", "Ga 1.577 4.589 15.900", "Ga 4.692 2.715 8.100", "N 3.166 1.834 7.464", "Ga 4.758 2.751 13.305", "N 4.765 2.756 10.059", "Ga 3.167 1.834 10.698", "N 3.168 1.833 12.652", "N 4.760 2.752 15.252", "Ga 3.169 1.833 15.901", "Ga 3.166 0.073 8.101", "N -1.607 4.589 7.519", "Ga -0.014 5.511 13.305", "N -0.016 5.501 10.059", "Ga -1.598 4.585 10.716", "N -1.607 4.590 12.659", "N -0.014 5.509 15.252", "Ga -1.605 4.589 15.900", "Ga 1.641 2.715 8.101", "N -0.017 1.836 7.519", "Ga 1.579 2.751 13.305", "N 1.569 2.756 10.059", "Ga -0.016 1.844 10.716", "N -0.015 1.832 12.660", "N 1.578 2.752 15.252", "Ga -0.014 1.833 15.900", "H 1.589 4.599 6.500", "H -1.624 4.599 6.500", "H -0.017 1.816 6.500", "Ga 3.170 5.508 18.494", "N 1.578 4.589 17.846", "Ga 3.171 5.508 23.683", "N 3.171 5.508 20.440", "Ga 1.579 4.589 21.088", "N 1.580 4.589 23.035", "Ga 4.761 2.752 18.494", "N 3.170 1.833 17.847", "Ga 4.763 2.752 23.683", "N 4.762 2.752 20.440", "Ga 3.171 1.833 21.088", "N 3.171 1.833 23.034", "Ga -0.013 5.508 18.494", "N -1.604 4.589 17.846", "Ga -0.011 5.508 23.683", "N -0.012 5.508 20.440", "Ga -1.604 4.589 21.088", "N -1.603 4.589 23.035", "Ga 1.578 2.752 18.494", "N -0.013 1.833 17.846", "Ga 1.580 2.751 23.683", "N 1.579 2.752 20.440", "Ga -0.012 1.833 21.088", "N -0.012 1.833 23.034", "Ga 3.173 5.508 28.872", "N 3.172 5.508 25.629", "Ga 1.581 4.589 26.277", "N 1.581 4.589 28.224", "N 3.173 5.508 30.814", "Ga 1.582 4.589 31.513", "Ga 4.764 2.751 28.872", "N 4.763 2.751 25.629", "Ga 3.172 1.833 26.277", "N 3.172 1.833 28.224", "N 4.765 2.751 30.814", "Ga 3.173 1.833 31.513", "Ga -0.010 5.508 28.872", "N -0.011 5.508 25.629", "Ga -1.602 4.589 26.277", "N -1.602 4.589 28.224", "N -0.010 5.508 30.814", "Ga -1.601 4.589 31.513", "Ga 1.581 2.751 28.872", "N 1.580 2.751 25.629", "Ga -0.011 1.833 26.277", "N -0.010 1.833 28.224", "N 1.582 2.751 30.814", "Ga -0.010 1.832 31.513", "Zr 4.767 2.749 33.839", "B -0.006 1.830 35.549", "B 4.768 0.911 35.538", "Zr 4.769 2.748 37.330", "B -0.005 1.829 39.098", "B 4.769 0.911 39.097", "Zr 3.176 5.506 33.839", "B -1.598 4.587 35.549", "B 3.176 3.668 35.538", "Zr 3.178 5.505 37.330", "B -1.596 4.586 39.097", "B 3.177 3.667 39.097", "Zr 1.584 2.749 33.839", "B 3.176 1.830 35.549", "B 1.585 0.911 35.538", "Zr 1.586 2.748 37.330", "B 3.178 1.829 39.098", "B 1.586 0.911 39.097", "Zr -0.007 5.506 33.838", "B 1.585 4.587 35.549", "B -0.006 3.668 35.538", "Zr -0.005 5.505 37.330", "B 1.587 4.586 39.098", "B -0.006 3.668 39.097", "Zr 4.769 2.749 40.865", "B -0.004 1.829 42.635", "B 4.769 0.911 42.634", "Zr 4.770 2.748 44.408", "B -0.004 1.829 46.170", "B 4.770 0.911 46.170", "Zr 4.770 2.748 47.940", "Zr 3.178 5.505 40.865", "B -1.596 4.586 42.635", "B 3.178 3.668 42.635", "Zr 3.178 5.505 44.408", "B -1.596 4.586 46.170", "B 3.179 3.667 46.170", "Zr 3.179 5.505 47.940", "Zr 1.586 2.748 40.865", "B 3.179 1.829 42.635", "B 1.586 0.911 42.634", "Zr 1.587 2.748 44.408", "B 3.179 1.829 46.170", "B 1.587 0.911 46.170", "Zr 1.587 2.748 47.940", "Zr -0.005 5.505 40.865", "B 1.587 4.586 42.635", "B -0.005 3.667 42.635", "Zr -0.004 5.505 44.408", "B 1.587 4.586 46.170", "B -0.004 3.667 46.170", "Zr -0.004 5.505 47.940"], "doped": ["Ga 3.166 5.509 8.268", "N 1.573 4.589 7.642", "Ga 3.166 5.508 13.434", "N 3.166 5.508 10.187", "Ga 1.566 4.584 10.841", "N 1.576 4.589 12.784", "N 3.167 5.508 15.379", "Ga 1.575 4.589 16.026", "Ga 4.692 2.715 8.223", "N 3.166 1.834 7.587", "Ga 4.756 2.750 13.431", "N 4.764 2.756 10.182", "Ga 3.166 1.833 10.823", "N 3.166 1.833 12.777", "N 4.758 2.751 15.377", "Ga 3.167 1.832 16.027", "Ga 3.166 0.073 8.224", "N -1.607 4.589 7.642", "Ga -0.016 5.510 13.431", "N -0.017 5.501 10.183", "Ga -1.599 4.584 10.841", "N -1.609 4.590 12.784", "N -0.016 5.508 15.377", "Ga -1.607 4.589 16.026", "Ga 1.641 2.715 8.224", "N -0.017 1.836 7.642", "Ga 1.577 2.750 13.431", "N 1.568 2.756 10.183", "Ga -0.017 1.843 10.840", "N -0.016 1.832 12.784", "N 1.576 2.751 15.377", "Ga -0.016 1.833 16.026", "H 1.589 4.599 6.623", "H -1.624 4.599 6.624", "H -0.017 1.816 6.623", "Ga 3.168 5.507 18.621", "N 1.576 4.589 17.973", "Ga 3.170 5.507 23.809", "N 3.169 5.507 20.567", "Ga 1.578 4.588 21.215", "N 1.579 4.588 23.160", "Ga 4.760 2.751 18.621", "N 3.168 1.832 17.973", "Ga 4.762 2.751 23.810", "N 4.760 2.751 20.567", "Ga 3.169 1.832 21.215", "N 3.170 1.832 23.161", "Ga -0.015 5.507 18.621", "N -1.606 4.588 17.972", "Ga -0.012 5.507 23.809", "N -0.014 5.507 20.567", "Ga -1.605 4.588 21.215", "N -1.604 4.588 23.161", "Ga 1.577 2.751 18.621", "N -0.015 1.832 17.972", "Ga 1.579 2.751 23.808", "N 1.578 2.751 20.567", "Ga -0.014 1.832 21.215", "N -0.013 1.832 23.161", "Ga 3.170 5.506 29.007", "N 3.171 5.507 25.754", "Ga 1.580 4.588 26.406", "N 1.581 4.588 28.351", "N 3.201 5.524 30.943", "Zn 1.581 4.591 31.586", "Ga 4.764 2.751 28.973", "N 4.763 2.751 25.756", "Ga 3.170 1.831 26.402", "N 3.170 1.831 28.348", "N 4.766 2.751 30.921", "Ga 3.169 1.830 31.573", "Ga -0.008 5.506 29.007", "N -0.011 5.507 25.754", "Ga -1.603 4.590 26.402", "N -1.602 4.591 28.348", "N -0.037 5.524 30.942", "Ga -1.601 4.595 31.574", "Ga 1.581 2.753 29.008", "N 1.580 2.751 25.754", "Ga -0.010 1.831 26.402", "N -0.008 1.831 28.349", "N 1.582 2.720 30.944", "Ga -0.005 1.830 31.576", "Zr 4.765 2.748 33.843", "B -0.008 1.829 35.557", "B 4.767 0.908 35.540", "Zr 4.767 2.747 37.337", "B -0.006 1.828 39.099", "B 4.767 0.910 39.097", "Zr 3.174 5.502 33.816", "B -1.600 4.586 35.557", "B 3.173 3.667 35.540", "Zr 3.175 5.504 37.337", "B -1.598 4.585 39.100", "B 3.176 3.667 39.097", "Zr 1.585 2.749 33.815", "B 3.174 1.829 35.557", "B 1.583 0.910 35.538", "Zr 1.584 2.748 37.337", "B 3.177 1.828 39.099", "B 1.584 0.910 39.097", "Zr -0.011 5.506 33.816", "B 1.583 4.586 35.548", "B -0.006 3.667 35.540", "Zr -0.007 5.504 37.337", "B 1.585 4.585 39.098", "B -0.007 3.667 39.097", "Zr 4.768 2.748 40.865", "B -0.005 1.829 42.637", "B 4.768 0.911 42.637", "Zr 4.770 2.748 44.410", "B -0.004 1.830 46.170", "B 4.770 0.911 46.170", "Zr 4.770 2.748 47.940", "Zr 3.177 5.504 40.865", "B -1.596 4.585 42.638", "B 3.177 3.667 42.637", "Zr 3.178 5.505 44.410", "B -1.596 4.586 46.170", "B 3.179 3.667 46.170", "Zr 3.179 5.505 47.940", "Zr 1.585 2.748 40.865", "B 3.178 1.829 42.638", "B 1.585 0.911 42.637", "Zr 1.587 2.748 44.410", "B 3.179 1.830 46.170", "B 1.587 0.911 46.170", "Zr 1.587 2.748 47.940", "Zr -0.006 5.504 40.865", "B 1.587 4.585 42.638", "B -0.006 3.667 42.637", "Zr -0.005 5.505 44.410", "B 1.587 4.586 46.170", "B -0.004 3.667 46.170", "Zr -0.004 5.505 47.940"]}, "notes_on_the_results": {"warnings": ["The clean cell has a built-in field, so its band edges are followed to the boundary, and in r²SCAN its barriers change by 0.03 eV for each Å by which that is placed differently.", "In r²SCAN a site about halfway to the interior of GaN differs from the like site there by −0.32 eV, so that reference depends on its depth or its neighbours.", "In r²SCAN the segregation energy from GaN changes by +0.59 eV at the lower density, so the main value isn't a lone dopant's.", "With spin, a site in the interior of GaN kept a moment, but the metal turned magnetic too. It is given without spin, and so lies somewhat too high."]}, "run_times": ["r²SCAN relaxation in our DFT code, 15 runs (135 atoms): 145 to 399 s each on 16 vCPUs (AMD EPYC).", "search of the dopant's sites with the learned potential PET-MAD (135 atoms): 149 s on 16 vCPUs (AMD EPYC).", "r²SCAN single point in our DFT code, 16 runs (135 atoms): 125 to 666 s each on 16 vCPUs (AMD EPYC).", "HSE06 single point in our DFT code, 4 runs (135 atoms): 320 to 551 s each on 60 vCPUs (Intel Xeon).", "HSE06 single point in our DFT code, 4 runs (135 atoms): 235 to 313 s each on 32 vCPUs (AMD EPYC).", "r²SCAN relaxation in our DFT code, 4 runs (540 atoms): 251 to 1,343 s each on 32 vCPUs (AMD EPYC).", "r²SCAN single point in our DFT code, 3 runs (540 atoms): 197 to 1,050 s each on 60 vCPUs (AMD EPYC, Intel Xeon).", "r²SCAN band edges of a bulk crystal in our DFT code, 2 runs (4 atoms): 7 to 9 s each on 16 vCPUs (AMD EPYC).", "HSE06 band edges of a bulk crystal in our DFT code (4 atoms): 11 s on 16 vCPUs (AMD EPYC)."]}